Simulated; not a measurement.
{"material": "amorphous SiO₂/largely crystalline HfO₂ with an oxide layer of 75% Pa and 25% In", "family": "dipole layers between amorphous silica and largely crystalline hafnia", "design": {"dopant": "In", "codopant": "Pa", "share": 75}, "added_cations_1e14_per_cm2": {"In": 1.81, "Pa": 5.44}, "method": "Learned potentials made this structure. NEP89 quenched the two films, and PET-MAD relaxed them, and then, with every mass set to 25 u, melted the middle of the stack at 5000 K, held it at 3200 K for 4.5 ps, cooled it to 1400 K in 9 ps and then to 100 K, and relaxed it. r²SCAN at 500 eV (PAW, Γ point, dipole correction) then relaxed it for up to 12 steps, towards 0.12 eV/Å. Atoms tagged 0 stayed where the potentials put them, and those tagged 2 moved as one body. The undoped stacks' and crystalline oxides' values were calculated beforehand in the DFT code, with the same PAW files. A threshold shift is the vacuum step of a blank, which is the same stack with a layer of HfO₂, less this stack's.", "check_against_measurements": "This method missed its check: for six elements, differences between mean shifts were 0.32 V off, where 0.25 was allowed and predicting no change gives 0.44. That supports a large change's direction, and not its size. The other quantities are unchecked. No measured shift was compared for In. No measured shift was compared for Pa.", "limits": "There is no silicon channel, gate metal or fixed charge, and the layer was put at the interface by hand. The potentials have no explicit long-range electrostatics. PET-MAD's energies favour large dipoles more than r²SCAN's do, so it probably exaggerates differences between layers. The slab's free faces can set its gap. The melt's height is fixed by an assumed volume for each oxide, which the added thickness mostly repeats.", "note": "This is one small glass. Its step scatters from glass to glass by 0.6 to 1.2 V, depending on the layer, so only the mean of many is a prediction. A state's shares are as the DFT code divides it among the atoms, and another division would give other shares.", "zero_of_the_shifts": "The blank only adds HfO₂ to HfO₂, which should shift nothing, yet its vacuum step lies 0.26 ± 0.05 V from that of the stack with no layer, for an unknown cause. So the zero of these shifts is unsure by about that much, and those from the blank were mostly more negative than the measured ones. This layer's mean shift is negative from the blank and positive from the stack with no layer, so the calculation doesn't show which way it moves a threshold.", "threshold_shift_of_all_cells_V": {"mean": -0.176, "standard_error": 0.06, "cells": 127, "mean_from_the_stack_with_no_layer": 0.085}, "r2SCAN": {"vacuum_step_hafnia_less_silica_eV": -1.426, "slab_gap_eV": 2.836, "highest_filled_state_shares": {"O": 0.96, "Si": 0.0, "Hf": 0.04, "Pa": 0.0, "In": 0.0}, "lowest_empty_state_shares": {"O": 0.13, "Si": 0.0, "Hf": 0.01, "Pa": 0.85, "In": 0.0}, "threshold_shift_V": 0.678, "largest_force_left_eV_per_angstrom": 0.109, "dopants": {"In": {"effective_coordination_number": 4.86, "oxygen_bond_angstrom": 2.113, "share_of_its_oxygens_on_Si": 0.1, "share_of_its_oxygens_on_Hf": 0.6}, "Pa": {"effective_coordination_number": 5.51, "oxygen_bond_angstrom": 2.191, "share_of_its_oxygens_on_Si": 0.32, "share_of_its_oxygens_on_Hf": 0.54}}, "Si_O_Si_bridges": 42, "oxygens_on_one_Si": 12, "O_O_bonds": 0}, "structure_from_the_learned_potentials": {"cell_angstrom": [10.5, 10.5, 29.0], "elements": "O Si Si O Si Si O O O O O O O O Si Si O Si O O Si O Si O O O O O O O O O Si Si Si Si O Si O O O O O O O O O Si Si Si O O Si O Si Si Si O O Si O Si O O O O O O O O Si O O O O Hf O Hf Hf O O Hf O O Hf O O O O O O O O O Hf O O O O Hf Hf O Hf Hf Hf O O Hf O Hf O O Hf Hf Hf O Hf O Hf Hf O Hf O O O O O O O O O O O O Hf O O Hf O O Hf Hf O O O O O Pa O O O Pa In Pa Pa O O O O O In O O O O O Pa Pa O O", "tags": "00111101010010011110101010000111100000111001111110000100010111100000100121211221211121122222111212121221122221222221121211111112212111122221121211111111111111111111111111", "positions_angstrom": [[3.792, 8.636, 7.42], [7.759, 6.128, 5.688], [9.756, 1.25, 9.236], [5.338, 9.503, 12.061], [10.456, 8.811, 8.697], [1.604, 7.958, 11.083], [2.529, 9.743, 5.491], [3.868, 5.116, 9.609], [0.84, 8.974, 7.295], [9.633, 7.394, 8.735], [9.82, 1.981, 7.823], [0.315, 0.647, 5.803], [1.023, 8.87, 9.898], [5.934, 2.507, 5.397], [5.158, 8.145, 8.162], [5.442, 2.928, 14.217], [3.245, 5.342, 12.252], [3.254, 0.976, 8.842], [3.977, 3.38, 13.739], [5.305, 6.587, 7.779], [1.738, 2.384, 10.739], [7.894, 6.068, 7.298], [2.657, 5.2, 10.729], [7.062, 10.428, 5.351], [5.916, 2.974, 18.212], [6.581, 5.103, 5.239], [7.075, 1.338, 7.549], [5.059, 8.904, 5.114], [7.426, 7.683, 5.278], [5.116, 8.286, 9.754], [3.092, 8.394, 11.553], [6.375, 0.646, 10.108], [7.932, 3.589, 10.21], [0.003, 4.905, 5.826], [1.467, 10.311, 6.576], [2.9, 5.617, 5.62], [6.392, 8.9, 7.419], [5.436, 4.038, 5.705], [3.079, 5.64, 15.025], [9.91, 5.986, 13.912], [8.696, 2.094, 10.158], [0.161, 3.307, 5.673], [8.515, 2.015, 5.5], [6.521, 3.145, 9.474], [6.392, 4.217, 14.342], [3.02, 2.254, 9.786], [1.729, 6.484, 10.442], [6.039, 1.921, 16.966], [6.118, 1.638, 8.845], [7.073, 1.446, 5.931], [10.377, 5.223, 7.425], [4.625, 1.343, 8.129], [3.629, 8.592, 5.785], [8.702, 4.814, 9.426], [6.535, 8.962, 5.78], [9.963, 1.967, 6.203], [4.356, 5.309, 8.044], [1.557, 3.992, 10.744], [9.2, 5.596, 5.105], [2.975, 4.632, 13.71], [3.511, 10.281, 9.912], [4.297, 9.202, 10.828], [9.515, 10.149, 8.968], [1.372, 5.433, 5.152], [4.016, 4.548, 5.033], [2.956, 5.472, 7.246], [5.168, 4.098, 7.32], [2.117, 0.875, 7.65], [1.448, 4.09, 13.863], [3.246, 7.139, 5.213], [9.157, 5.873, 8.278], [8.282, 9.164, 12.082], [4.193, 7.475, 23.967], [9.872, 6.608, 17.915], [0.695, 10.289, 23.922], [6.041, 2.01, 20.03], [3.944, 9.026, 20.33], [0.695, 3.669, 22.432], [4.195, 8.921, 22.445], [4.595, 8.372, 17.811], [5.947, 5.084, 21.95], [2.489, 0.096, 19.706], [7.678, 0.967, 19.565], [7.248, 8.617, 17.725], [4.194, 3.668, 22.434], [0.921, 6.434, 19.931], [9.362, 1.114, 12.729], [5.946, 10.334, 21.96], [0.694, 5.034, 23.907], [7.692, 10.288, 23.921], [7.697, 5.036, 23.907], [2.445, 5.083, 21.951], [4.434, 0.861, 19.694], [2.188, 6.752, 17.418], [0.889, 2.847, 18.577], [7.692, 2.231, 23.963], [7.756, 9.033, 20.338], [7.692, 7.475, 23.965], [0.62, 1.466, 10.038], [5.943, 6.331, 23.537], [9.042, 3.358, 16.515], [4.192, 2.229, 23.965], [0.695, 8.922, 22.447], [1.002, 0.223, 16.769], [9.6, 5.359, 19.768], [2.445, 2.554, 22.15], [9.445, 7.808, 22.155], [7.694, 8.922, 22.446], [9.443, 10.334, 21.965], [5.913, 5.019, 19.498], [5.943, 7.808, 22.154], [2.444, 10.335, 21.962], [9.444, 6.329, 23.537], [9.443, 1.087, 23.546], [2.444, 6.33, 23.537], [9.888, 9.572, 17.99], [0.798, 7.923, 18.556], [0.694, 2.231, 23.961], [9.394, 10.434, 19.871], [5.944, 1.083, 23.544], [0.696, 7.829, 15.296], [8.091, 4.895, 13.614], [8.434, 7.991, 15.556], [7.323, 3.651, 20.37], [0.703, 3.932, 20.344], [7.526, 6.81, 13.255], [1.721, 1.003, 15.107], [9.443, 2.556, 22.151], [4.198, 10.287, 23.919], [7.696, 6.086, 19.414], [4.195, 5.034, 23.907], [4.345, 6.26, 19.698], [0.669, 9.101, 20.282], [7.087, 10.008, 14.359], [4.232, 6.763, 16.674], [9.445, 5.083, 21.949], [5.942, 2.555, 22.15], [7.693, 3.67, 22.432], [2.445, 7.809, 22.155], [2.435, 4.086, 18.394], [2.644, 5.268, 19.88], [2.444, 1.085, 23.544], [0.578, 3.966, 16.492], [0.694, 7.475, 23.966], [5.043, 7.636, 15.19], [5.785, 5.762, 17.491], [7.916, 4.03, 11.772], [9.516, 8.147, 13.718], [10.183, 1.664, 17.197], [0.555, 1.177, 19.891], [1.862, 1.785, 12.222], [5.76, 9.174, 19.232], [7.785, 6.639, 17.249], [0.806, 5.861, 15.731], [0.451, 1.997, 13.796], [5.156, 2.263, 15.681], [6.11, 1.888, 13.148], [9.841, 10.31, 15.228], [2.19, 1.366, 18.014], [0.596, 8.074, 12.34], [6.063, 8.237, 13.602], [8.43, 5.163, 15.959], [9.444, 3.872, 18.475], [5.973, 0.363, 17.412], [2.058, 9.432, 18.041], [4.435, 3.709, 20.349], [8.051, 10.065, 16.314], [7.34, 0.488, 12.144], [7.602, 1.94, 16.421], [9.26, 3.239, 14.462]]}, "structure_after_r2SCAN": {"cell_angstrom": [10.5, 10.5, 29.0], "elements": "O Si Si O Si Si O O O O O O O O Si Si O Si O O Si O Si O O O O O O O O O Si Si Si Si O Si O O O O O O O O O Si Si Si O O Si O Si Si Si O O Si O Si O O O O O O O O Si O O O O Hf O Hf Hf O O Hf O O Hf O O O O O O O O O Hf O O O O Hf Hf O Hf Hf Hf O O Hf O Hf O O Hf Hf Hf O Hf O Hf Hf O Hf O O O O O O O O O O O O Hf O O Hf O O Hf Hf O O O O O Pa O O O Pa In Pa Pa O O O O O In O O O O O Pa Pa O O", "tags": "00111101010010011110101010000111100000111001111110000100010111100000100121211221211121122222111212121221122221222221121211111112212111122221121211111111111111111111111111", "positions_angstrom": [[3.792, 8.636, 7.42], [7.759, 6.128, 5.688], [9.71, 1.211, 9.198], [5.236, 9.469, 12.001], [10.429, 8.81, 8.677], [1.516, 7.911, 11.03], [2.529, 9.743, 5.491], [3.856, 5.106, 9.6], [0.84, 8.974, 7.295], [9.622, 7.388, 8.743], [9.82, 1.981, 7.823], [0.315, 0.647, 5.803], [0.931, 8.926, 9.931], [5.934, 2.507, 5.397], [5.158, 8.145, 8.162], [5.117, 2.79, 13.897], [2.988, 5.41, 12.156], [3.248, 0.968, 8.831], [3.685, 3.294, 13.365], [5.305, 6.587, 7.779], [1.66, 2.395, 10.648], [7.894, 6.068, 7.298], [2.548, 5.217, 10.588], [7.062, 10.428, 5.351], [5.498, 2.701, 17.806], [6.581, 5.103, 5.239], [7.075, 1.338, 7.549], [5.059, 8.904, 5.114], [7.426, 7.683, 5.278], [5.076, 8.25, 9.75], [3.006, 8.344, 11.511], [6.336, 0.587, 10.037], [7.884, 3.551, 10.116], [0.003, 4.905, 5.826], [1.467, 10.311, 6.576], [2.9, 5.617, 5.62], [6.392, 8.9, 7.419], [5.436, 4.038, 5.705], [2.764, 5.414, 14.915], [9.648, 5.87, 13.77], [8.633, 2.055, 10.095], [0.161, 3.307, 5.673], [8.515, 2.015, 5.5], [6.468, 3.125, 9.413], [6.062, 4.071, 14.108], [3.017, 2.211, 9.823], [1.667, 6.514, 10.224], [5.593, 1.652, 16.562], [6.098, 1.623, 8.809], [7.073, 1.446, 5.931], [10.377, 5.223, 7.425], [4.625, 1.343, 8.129], [3.629, 8.592, 5.785], [8.687, 4.783, 9.395], [6.535, 8.962, 5.78], [9.963, 1.967, 6.203], [4.356, 5.309, 8.044], [1.463, 3.999, 10.546], [9.2, 5.596, 5.105], [2.698, 4.548, 13.51], [3.457, 10.239, 9.859], [4.202, 9.153, 10.78], [9.449, 10.126, 8.904], [1.372, 5.433, 5.152], [4.016, 4.548, 5.033], [2.956, 5.472, 7.246], [5.168, 4.098, 7.32], [2.117, 0.875, 7.65], [1.153, 4.043, 13.662], [3.246, 7.139, 5.213], [9.157, 5.873, 8.278], [8.204, 9.076, 11.944], [3.758, 7.148, 23.552], [9.518, 6.185, 17.535], [0.261, 9.963, 23.508], [5.558, 1.765, 19.627], [3.519, 8.705, 19.93], [0.26, 3.343, 22.018], [3.761, 8.594, 22.03], [4.239, 8.126, 17.494], [5.513, 4.758, 21.536], [2.044, -0.288, 19.331], [7.186, 0.61, 19.12], [6.861, 8.415, 17.409], [3.76, 3.342, 22.02], [0.415, 6.108, 19.64], [9.259, 0.996, 12.556], [5.512, 10.008, 21.546], [0.26, 4.708, 23.493], [7.258, 9.962, 23.507], [7.262, 4.709, 23.493], [2.011, 4.756, 21.537], [4.004, 0.527, 19.27], [1.836, 6.257, 17.366], [0.466, 2.448, 18.146], [7.258, 1.904, 23.548], [7.373, 8.703, 19.944], [7.258, 7.149, 23.551], [0.595, 1.42, 9.954], [5.509, 6.004, 23.123], [8.605, 3.042, 16.176], [3.758, 1.902, 23.551], [0.26, 8.596, 22.033], [0.645, -0.274, 16.358], [9.173, 4.965, 19.403], [2.011, 2.228, 21.735], [9.01, 7.482, 21.741], [7.26, 8.595, 22.032], [9.009, 10.008, 21.551], [5.525, 4.744, 19.133], [5.509, 7.481, 21.74], [2.01, 10.009, 21.548], [9.009, 6.003, 23.123], [9.008, 0.761, 23.132], [2.01, 6.004, 23.123], [9.473, 9.24, 17.618], [0.363, 7.565, 18.223], [0.26, 1.904, 23.547], [8.924, 10.102, 19.497], [5.51, 0.757, 23.13], [0.404, 7.558, 15.399], [7.792, 4.79, 13.476], [8.06, 7.794, 15.325], [6.931, 3.325, 19.96], [0.281, 3.577, 19.915], [7.298, 6.717, 13.028], [1.428, 0.574, 14.768], [9.009, 2.229, 21.737], [3.764, 9.96, 23.504], [7.32, 5.778, 19.06], [3.761, 4.708, 23.493], [3.898, 5.888, 19.2], [0.244, 8.783, 19.89], [6.842, 9.836, 14.144], [3.893, 6.464, 16.481], [9.011, 4.756, 21.535], [5.508, 2.229, 21.736], [7.259, 3.344, 22.018], [2.011, 7.482, 21.74], [2.043, 3.621, 18.025], [2.151, 4.961, 19.393], [2.01, 0.759, 23.13], [0.185, 3.542, 16.128], [0.26, 7.149, 23.552], [4.73, 7.297, 14.961], [5.491, 5.47, 17.133], [7.764, 3.962, 11.659], [9.284, 7.989, 13.516], [9.747, 1.245, 16.612], [0.091, 0.83, 19.476], [1.639, 1.869, 12.161], [5.352, 9.046, 18.869], [7.427, 6.426, 16.927], [0.465, 5.531, 15.545], [0.236, 1.896, 13.71], [4.703, 2.067, 15.303], [5.88, 1.76, 12.895], [9.542, 9.843, 14.846], [1.732, 0.934, 17.61], [0.527, 7.878, 12.304], [5.779, 8.065, 13.482], [8.093, 4.896, 15.678], [9.016, 3.448, 18.106], [5.542, 0.094, 17.002], [1.677, 9.003, 17.683], [4.07, 3.351, 19.938], [7.74, 9.849, 16.074], [7.231, 0.39, 12.013], [7.15, 1.67, 16.003], [8.947, 3.07, 14.14]]}, "run_times": ["melt and quench of 2 cells with the learned potential PET-MAD, 64 runs (170 atoms): 4,447 to 6,312 s each on 4 vCPUs (AMD EPYC).", "r²SCAN relaxation, 128 runs (170 atoms): 335 to 3,341 s each on 16 vCPUs (AMD EPYC, Intel Xeon).", "HSE06 single point, 4 runs (170 atoms): 583 to 734 s each on 16 vCPUs (AMD EPYC)."]}